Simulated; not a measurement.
{"series": "on α-cristobalite SiO₂(101) with 4.9 single silanols per nm²: first HfBr₄ binds at O–H and loses Br as HBr; and in this step H₂O replaces the grafted group's Br with OH, releasing HBr, with or without a helper, whose own adsorption counts in energies from the gas", "what_changes": "the helping molecule", "about": "These values are gathered from the members' own records, and the series may have further members that aren't given here. A pair of members is compared in the methods that have both. The methods disagree on it if two put it in opposite orders, each by more than any stated margin, and it's otherwise too close to tell if one is within that margin. Signs are counted likewise. A percentage is null where the mean size is within the margin. Agreement between methods doesn't show that they're right.", "quantities": [{"quantity": "the largest rise on the whole way from the reactants to the products, any desorption included, in eV", "methods_and_checks": ["Plane-wave PAW DFT on slabs in the DFT code, with no zero-point terms. A learned potential proposed the structures, r²SCAN+rVV10 converged them, and any other method is a single point on those. This sort of step missed our check against measurements. Against 4 measured apparent activation energies, of silanes with silica's OH and of water with Al–CH₃, with zero-point terms added, r²SCAN+rVV10 was off by 0.27 eV on average (31% of their mean size), and too low in 2. On the same structures the error was 0.26 eV (30%) in HSE06-D3(BJ), 0.28 eV (33%) in rev-vdW-DF2, 0.48 eV (56%) in RPBE. Of 5 differences over 0.3 eV between those cases, r²SCAN+rVV10 had the right sign in 3, and was off by 0.45 eV (55%) on average. One reference was measured in supercritical CO₂, and one is our slope through two measured rates. No barrier of a metal precursor, or on a nitride, was checked. As a rough test of energies, one molecule's ligand exchanges in r²SCAN+rVV10 released this share of a whole cycle's measured heat, which includes the film's condensation: 72% for Al₂O₃. RPBE has no dispersion term, so can put a state that dispersion binds, as it does a large adsorbed molecule, far too high. The methods' agreement is therefore also counted without it."], "members": [{"member": "none", "r²SCAN+rVV10": 1.29, "HSE06-D3(BJ)": 1.27, "rev-vdW-DF2": 1.1, "RPBE": 0.87, "ωB97M-V": 1.26}, {"member": "one H₂O from the gas, which passes the proton on", "note": "Its own record lists a doubt.", "r²SCAN+rVV10": 2.1, "HSE06-D3(BJ)": 2.07, "rev-vdW-DF2": 1.86, "RPBE": 0.97, "ωB97M-V": 2.01}], "agreement": {"margin": 0.03, "all methods but RPBE": {"on_each_member's_sign": {"agree": 2, "disagree": 0}, "on_each_pair's_order": {"agree": 1, "disagree": 0}}, "all methods": {"on_each_member's_sign": {"agree": 2, "disagree": 0}, "on_each_pair's_order": {"agree": 1, "disagree": 0}}, "HSE06-D3(BJ) against r²SCAN+rVV10": {"on_each_member's_sign": {"agree": 2, "disagree": 0}, "on_each_pair's_order": {"agree": 1, "disagree": 0}, "mean_difference": -0.025, "mean_absolute_difference_as_percent_of_the_mean_size": 1.5, "mean_absolute_difference_in_changes_between_members_as_percent_of_their_mean_size": 1.2}, "rev-vdW-DF2 against r²SCAN+rVV10": {"on_each_member's_sign": {"agree": 2, "disagree": 0}, "on_each_pair's_order": {"agree": 1, "disagree": 0}, "mean_difference": -0.215, "mean_absolute_difference_as_percent_of_the_mean_size": 12.7, "mean_absolute_difference_in_changes_between_members_as_percent_of_their_mean_size": 6.2}, "ωB97M-V against r²SCAN+rVV10": {"on_each_member's_sign": {"agree": 2, "disagree": 0}, "on_each_pair's_order": {"agree": 1, "disagree": 0}, "mean_difference": -0.06, "mean_absolute_difference_as_percent_of_the_mean_size": 3.5, "mean_absolute_difference_in_changes_between_members_as_percent_of_their_mean_size": 7.4}, "RPBE against r²SCAN+rVV10": {"on_each_member's_sign": {"agree": 2, "disagree": 0}, "on_each_pair's_order": {"agree": 1, "disagree": 0}, "mean_difference": -0.775, "mean_absolute_difference_as_percent_of_the_mean_size": 45.7, "mean_absolute_difference_in_changes_between_members_as_percent_of_their_mean_size": 87.7}}}, {"quantity": "the adsorption energy, in eV", "methods_and_checks": ["Plane-wave PAW DFT on slabs in the DFT code, with no zero-point terms. A learned potential proposed the structures, r²SCAN+rVV10 converged them, and any other method is a single point on those. This sort of step missed our check against measurements. Against 4 measured apparent activation energies, of silanes with silica's OH and of water with Al–CH₃, with zero-point terms added, r²SCAN+rVV10 was off by 0.27 eV on average (31% of their mean size), and too low in 2. On the same structures the error was 0.26 eV (30%) in HSE06-D3(BJ), 0.28 eV (33%) in rev-vdW-DF2, 0.48 eV (56%) in RPBE. Of 5 differences over 0.3 eV between those cases, r²SCAN+rVV10 had the right sign in 3, and was off by 0.45 eV (55%) on average. One reference was measured in supercritical CO₂, and one is our slope through two measured rates. No barrier of a metal precursor, or on a nitride, was checked. As a rough test of energies, one molecule's ligand exchanges in r²SCAN+rVV10 released this share of a whole cycle's measured heat, which includes the film's condensation: 72% for Al₂O₃. RPBE has no dispersion term, so can put a state that dispersion binds, as it does a large adsorbed molecule, far too high. The methods' agreement is therefore also counted without it."], "members": [{"member": "none", "r²SCAN+rVV10": -1.04, "HSE06-D3(BJ)": -0.94, "rev-vdW-DF2": -0.91, "RPBE": -0.51, "ωB97M-V": -1.0}, {"member": "one H₂O from the gas, which passes the proton on", "note": "Its own record lists a doubt.", "r²SCAN+rVV10": -1.89, "HSE06-D3(BJ)": -1.75, "rev-vdW-DF2": -1.68, "RPBE": -0.8, "ωB97M-V": -1.79}], "agreement": {"margin": 0.03, "all methods but RPBE": {"on_each_member's_sign": {"agree": 2, "disagree": 0}, "on_each_pair's_order": {"agree": 1, "disagree": 0}}, "all methods": {"on_each_member's_sign": {"agree": 2, "disagree": 0}, "on_each_pair's_order": {"agree": 1, "disagree": 0}}, "HSE06-D3(BJ) against r²SCAN+rVV10": {"on_each_member's_sign": {"agree": 2, "disagree": 0}, "on_each_pair's_order": {"agree": 1, "disagree": 0}, "mean_difference": 0.12, "mean_absolute_difference_as_percent_of_the_mean_size": 8.2, "mean_absolute_difference_in_changes_between_members_as_percent_of_their_mean_size": 4.7}, "rev-vdW-DF2 against r²SCAN+rVV10": {"on_each_member's_sign": {"agree": 2, "disagree": 0}, "on_each_pair's_order": {"agree": 1, "disagree": 0}, "mean_difference": 0.17, "mean_absolute_difference_as_percent_of_the_mean_size": 11.6, "mean_absolute_difference_in_changes_between_members_as_percent_of_their_mean_size": 9.4}, "ωB97M-V against r²SCAN+rVV10": {"on_each_member's_sign": {"agree": 2, "disagree": 0}, "on_each_pair's_order": {"agree": 1, "disagree": 0}, "mean_difference": 0.07, "mean_absolute_difference_as_percent_of_the_mean_size": 4.8, "mean_absolute_difference_in_changes_between_members_as_percent_of_their_mean_size": 7.1}, "RPBE against r²SCAN+rVV10": {"on_each_member's_sign": {"agree": 2, "disagree": 0}, "on_each_pair's_order": {"agree": 1, "disagree": 0}, "mean_difference": 0.81, "mean_absolute_difference_as_percent_of_the_mean_size": 55.3, "mean_absolute_difference_in_changes_between_members_as_percent_of_their_mean_size": 65.9}}}, {"quantity": "the reaction energy, in eV", "methods_and_checks": ["Plane-wave PAW DFT on slabs in the DFT code, with no zero-point terms. A learned potential proposed the structures, r²SCAN+rVV10 converged them, and any other method is a single point on those. This sort of step missed our check against measurements. Against 4 measured apparent activation energies, of silanes with silica's OH and of water with Al–CH₃, with zero-point terms added, r²SCAN+rVV10 was off by 0.27 eV on average (31% of their mean size), and too low in 2. On the same structures the error was 0.26 eV (30%) in HSE06-D3(BJ), 0.28 eV (33%) in rev-vdW-DF2, 0.48 eV (56%) in RPBE. Of 5 differences over 0.3 eV between those cases, r²SCAN+rVV10 had the right sign in 3, and was off by 0.45 eV (55%) on average. One reference was measured in supercritical CO₂, and one is our slope through two measured rates. No barrier of a metal precursor, or on a nitride, was checked. As a rough test of energies, one molecule's ligand exchanges in r²SCAN+rVV10 released this share of a whole cycle's measured heat, which includes the film's condensation: 72% for Al₂O₃. RPBE has no dispersion term, so can put a state that dispersion binds, as it does a large adsorbed molecule, far too high. The methods' agreement is therefore also counted without it."], "members": [{"member": "none", "r²SCAN+rVV10": 0.25, "HSE06-D3(BJ)": 0.33, "rev-vdW-DF2": 0.18, "RPBE": 0.07, "ωB97M-V": 0.26}, {"member": "one H₂O from the gas, which passes the proton on", "note": "Its own record lists a doubt.", "r²SCAN+rVV10": 0.21, "HSE06-D3(BJ)": 0.32, "rev-vdW-DF2": 0.18, "RPBE": 0.17, "ωB97M-V": 0.22}], "agreement": {"margin": 0.03, "all methods but RPBE": {"on_each_member's_sign": {"agree": 2, "disagree": 0}, "on_each_pair's_order": {"agree": 0, "disagree": 0, "too_close_to_tell": 1}}, "all methods": {"on_each_member's_sign": {"agree": 2, "disagree": 0}, "on_each_pair's_order": {"agree": 0, "disagree": 1}}, "HSE06-D3(BJ) against r²SCAN+rVV10": {"on_each_member's_sign": {"agree": 2, "disagree": 0}, "on_each_pair's_order": {"agree": 0, "disagree": 0, "too_close_to_tell": 1}, "mean_difference": 0.095, "mean_absolute_difference_as_percent_of_the_mean_size": 41.3, "mean_absolute_difference_in_changes_between_members_as_percent_of_their_mean_size": 75.0}, "rev-vdW-DF2 against r²SCAN+rVV10": {"on_each_member's_sign": {"agree": 2, "disagree": 0}, "on_each_pair's_order": {"agree": 0, "disagree": 0, "too_close_to_tell": 1}, "mean_difference": -0.05, "mean_absolute_difference_as_percent_of_the_mean_size": 21.7, "mean_absolute_difference_in_changes_between_members_as_percent_of_their_mean_size": 100.0}, "ωB97M-V against r²SCAN+rVV10": {"on_each_member's_sign": {"agree": 2, "disagree": 0}, "on_each_pair's_order": {"agree": 1, "disagree": 0}, "mean_difference": 0.01, "mean_absolute_difference_as_percent_of_the_mean_size": 4.3, "mean_absolute_difference_in_changes_between_members_as_percent_of_their_mean_size": 0.0}, "RPBE against r²SCAN+rVV10": {"on_each_member's_sign": {"agree": 2, "disagree": 0}, "on_each_pair's_order": {"agree": 0, "disagree": 1}, "mean_difference": -0.11, "mean_absolute_difference_as_percent_of_the_mean_size": 47.8, "mean_absolute_difference_in_changes_between_members_as_percent_of_their_mean_size": 350.0}}}]}